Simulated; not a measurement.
{"series": "Guests put into the same voids of amorphous TaB₂, in which only the guest changes", "guest": "Ag", "host": "amorphous TaB₂", "what": "One extra Ag atom, put in turn into each cell's roomiest void and the roomiest that lies 4.5 Å or more from that, and the lowest way that was found out of the place in which it comes to rest. That can be the site of a host atom, which it has pushed away. These are single hops, often uphill or with neighbours moving too, and not a path across the film.", "method": "Plane-wave PAW DFT in our DFT code, in neutral cells at the host's own lattice, with a Gaussian smearing of 0.1 eV and no vibrational terms. r²SCAN relaxed the atoms to about 0.025 eV/Å, and ran climbing-image elastic bands to 0.06, at the one k-point (¼, ¼, ¼) and without the program's default test that a top has only one unstable direction. Its energies are single points with a search for lower electronic states, on a shifted 2×2×2 mesh, with a smooth cutoff centred on 510 eV, and are extrapolated to no smearing. PBEsol and RPBE have the same structures, scaled to the host's volume in that functional, with no relaxation or search of their own, so a very low barrier can come out negative. They start from r²SCAN's state, or for a foreign guest from V to Ni afresh, with a moment on it.", "search": "The learned potential PET-MAD-S 1.6 let the guest fall, up to six times, to any lower state that it found within 2 Å or behind a barrier under 0.3 eV. It then pulled it in up to 16 directions until it rested in a well 2 Å or more away, and relaxed up to six of those paths. r²SCAN ran up to four of the lowest. From r²SCAN's start, another learned potential then made bands to up to 32 points around the guest, and r²SCAN ran up to three of the lowest. Where r²SCAN met a lower start, both searches proposed again from there, for up to six rounds in all. r²SCAN's lowest band from the last start that moves the guest 1.8 Å or more is given, with any that ends in a well preferred.", "definitions": "The solution energy is the cell's with the guest, less the host's and that of an atom of the guest's element. Where the host relaxed to a lower state once the guest was taken out, that state is the reference (host_settled_by_eV). The barrier is the path's top over its start, and the top over the element is the sum of those two. Any settling of the glass along the path counts in its top and end. Where the guest's resting place includes the chief moves of a still lower state, which the same cell reached once a guest was taken out in another run, that one is the reference (host_settled_in_another_run_by_eV). An element's reference is its crystal, relaxed in each functional: face-centred cubic Ag. A rate is (kT/h) exp(−barrier/kT), with that prefactor assumed, for a guest that is already at the start. It ignores the hop back, and so is no rate of diffusion. Neighbours lie within 0.45 Å of the sum of the two covalent radii. Charges and volumes are Bader's, and are null where the program warned of unstable basins at or beside the guest, and for Be, whose charges proved erratic. Moments are Hirshfeld's, and in a host that is otherwise no magnet a small one on the cell alone may be an artefact. atoms_near lists those within 3.6 Å of the guest, by their x, y and z from it in Å. band is at the one k-point, and gives each image's distance of the guest from its start in Å, and its energy in eV. Of the other bands, an unfinished one was usually stopped as too high, so its top is no saddle, and one to no well ends under 0.05 eV below its top. band's_warnings are the program's own codes. estimated_change_at_a_relaxed_volume_eV comes from the pressures and the bulk modulus, and isn't included in any value.", "lab_check": "This missed its check. It rests on three loose measurements of Cu's activation energy, with a mark of 25% on average. The last probably includes the energy of solution, and our mean top over the element is 58% under it. We found no value that we could use for amorphous Ta–N, Ta–Si–N, Ti–Si–N, W–N or a carbide. In 32 scored cases in metallic glasses the same barrier was on average 53% off, and too low in all. So these single hops' barriers and rates shouldn't be taken for those of long-range diffusion. No solution energy was checked.", "known_errors": "Sites differ, so in nitrides and carbides a case's mean solution energy has a standard error of about 0.24 eV (34% of its typical size), and its mean barrier one of 0.23 eV (18%). In other hosts those are 0.16 eV (26%) and 0.18 eV (16%). A missed path leaves a barrier too high, and a missed site leaves a solution energy too high and usually its barrier too low. A settling of the glass that no run exposed counts as binding, and leaves a solution energy too low. The later rounds of the search lowered the first round's top by over 0.1 eV in 161 of 791 voids. In 5% of hops the motion across the top is chiefly the host's, so the barrier of the guest's own step may differ. In 15 cases, a search twice as hard from another seed moved 90 solution energies by a mean of 0.24 eV (31% of their mean size): 22 down and 14 up by over 0.1 eV, and at worst by 2.0. It moved 88 barriers by a mean of 0.29 eV (22% of their mean size): 22 down and 24 up by over 0.1 eV, and at worst by 2.5. It moved those 15 cases' mean barriers by a mean of 0.16 eV (12% of their mean size). Going from the one k-point to the mesh moved 1309 barriers of voids and vacancies by a mean of 0.05 eV (5% of their mean size), and a 3×3×3 mesh then moved 16 voids' barriers by a mean of 0.02 eV (1% of their mean size). VASP's r²SCAN, on the same structures, differed from 23 barriers by a mean of 0.005 eV (0.5% of their mean size). The test of a top's order left 13 voids' barriers unchanged, 12 of them in metallic glasses. Three more, in trial cells of nitrides, gave no comparison, as the repeat found a lower start. No larger cell was tried.", "the_host": {"cells": "3 periodic cells with no surface, chosen from four or five for a low energy and no strong Bragg peak, though so small a cell can be partly ordered or demixed. Learned potentials quenched them from the melt (NEP89, under 1 GPa, at about 40 K/ps). The learned PET-MAD-S 1.6 annealed each briefly and kept whichever of 520 or more local disturbances, swaps of unlike atoms among them, lowered it, and r²SCAN relaxed it to about zero stress. Such a glass can still settle further, and a deposited film can be more porous, less pure or crystalline.", "atoms_in_a_cell": {"B": 80, "Ta": 40}, "in_r²SCAN_without_spin": {"density_g_cm3": 11.28, "one_cell's_rough_bulk_modulus_GPa": 250, "states_at_the_Fermi_level_per_eV_and_atom": 0.24, "mean_Bader_charges_e": {"B": -0.72, "Ta": 1.44}}}, "over_the_voids": {"solution_energy_eV": {"count": 6, "mean": {"PBEsol": 2.57, "RPBE": 2.89}, "r²SCAN's_range": [1.73], "r²SCAN's_standard_error": 0.28, "methods'_agreement_beyond_0.05_eV": {"on_each_member's_sign": {"agree": 6, "disagree": 0}, "on_each_pair's_order": {"agree": 14, "disagree": 1}}}, "barrier_eV": {"count": 6, "mean": {"PBEsol": 2.22, "RPBE": 2.1}, "r²SCAN's_standard_error": 0.25, "methods'_agreement_beyond_0.05_eV": {"on_each_member's_sign": {"agree": 6, "disagree": 0}, "on_each_pair's_order": {"agree": 15, "disagree": 0}}}, "top_over_the_element_eV": {"count": 6, "mean": {"r²SCAN": 5.27, "PBEsol": 4.79, "RPBE": 4.99}, "r²SCAN's_range": [4.86], "r²SCAN's_standard_error": 0.17, "methods'_agreement_beyond_0.05_eV": {"on_each_member's_sign": {"agree": 6, "disagree": 0}, "on_each_pair's_order": {"agree": 12, "disagree": 0, "too_close_to_tell": 3}}}}, "voids": [{"cell": 1, "doubts": ["Some of these results are doubtful; see the notes after them."], "solution_energy_eV": {"r²SCAN": 2.88, "PBEsol": 2.39, "RPBE": 2.76}, "barrier_eV": {"r²SCAN": 2.14, "PBEsol": 1.97}, "top_over_the_element_eV": {"r²SCAN": 5.02, "PBEsol": 4.36, "RPBE": 4.72}, "end_over_start_eV": {"r²SCAN": 1.68, "PBEsol": 1.66}, "log10_of_the_hop's_rate_per_s": {"100 °C": {"r²SCAN": -16.0, "PBEsol": -13.7, "RPBE": -13.5, "spread": 2.5}, "400 °C": {"r²SCAN": -2.8, "PBEsol": -1.6, "RPBE": -1.5, "spread": 1.3}}, "in_r²SCAN": {"start's_distance_from_the_void_Å": 1.2, "at_the_start": {"neighbours": {"B": {"count": 5, "shortest_Å": 2.13, "mean_Å": 2.23}, "Ta": {"count": 7, "shortest_Å": 2.58, "mean_Å": 3.0}}, "charge_e": -0.14, "volume_Å³": 13.9, "moment_μB": 0.0}, "host_atoms_displaced_over_1_Å_at_the_start": {}, "rise_in_the_cell's_pressure_on_insertion_GPa": 2.75, "estimated_change_at_a_relaxed_volume_eV": {"solution_energy": -0.1, "barrier": 0.0}, "at_the_top": {"neighbours": {"B": {"count": 6, "shortest_Å": 2.18, "mean_Å": 2.34}, "Ta": {"count": 6, "shortest_Å": 2.57, "mean_Å": 2.96}}, "charge_e": -0.14, "volume_Å³": 14.2, "moment_μB": 0.0, "atoms_near": "B -0.80 0.67 1.92; B 1.56 -1.61 0.20; B -2.04 0.78 0.62; B -2.04 -0.83 -0.65; B 1.20 1.30 1.53; Ta 0.82 -0.84 -2.29; B -0.07 1.68 -2.13; Ta 0.97 -0.93 2.43; B 2.54 0.06 -1.30; B -1.33 2.22 1.21; Ta -0.48 -2.82 -0.35; B 0.36 2.70 1.08; Ta 1.80 2.31 -0.81; Ta -2.34 -1.37 1.73; Ta -2.50 1.10 -1.86; B -0.64 0.53 -3.24; B -3.42 0.03 -0.04; B 1.81 -2.84 -0.92; B -0.36 -2.80 2.19; B -1.12 -0.13 3.41"}, "moving_most_across_the_top": "B, 2.9 Å from the guest", "at_the_end": {"neighbours": {"B": {"count": 4, "shortest_Å": 2.09, "mean_Å": 2.2}, "Ta": {"count": 4, "shortest_Å": 2.62, "mean_Å": 2.69}}, "charge_e": -0.27, "volume_Å³": 15.4, "moment_μB": 0.0}, "jump_Å": 2.15, "neighbours_left_behind": 7, "other_atoms_that_moved_over_1_Å": ["B 2.3"], "band": [[0.0, 0.0], [0.2, 1.03], [0.4, 1.94], [0.4, 1.43], [0.8, 1.52], [1.5, 1.82], [2.1, 1.56]], "band's_warnings": ["neb_end_point"], "other_bands'_tops_eV": ["2.31", "2.31", "2.54 (unfinished)", "3.81 (unfinished)"], "moved_with_spin": false, "rise_in_the_cell's_pressure_from_start_to_top_GPa": 0.03}, "notes_on_the_results": {"doubts": ["The motion across the top is chiefly that of other atoms, so the barrier of the hopping atom's own step may differ."]}}, {"cell": 1, "barrier_eV": {"PBEsol": 2.55}, "end_over_start_eV": {"PBEsol": 2.49, "RPBE": 2.2}, "log10_of_the_hop's_rate_per_s": {"100 °C": {"r²SCAN": -19.0, "PBEsol": -21.6, "RPBE": -17.5, "spread": 4.1}, "400 °C": {"r²SCAN": -4.5, "PBEsol": -6.0, "RPBE": -3.7, "spread": 2.3}}, "in_r²SCAN": {"start's_distance_from_the_void_Å": 0.8, "at_the_start": {"neighbours": {"B": {"count": 7, "shortest_Å": 2.31, "mean_Å": 2.46}, "Ta": {"count": 7, "shortest_Å": 2.63, "mean_Å": 3.08}}, "charge_e": 0.0, "volume_Å³": 14.4, "moment_μB": 0.0}, "host_atoms_displaced_over_1_Å_at_the_start": {"B": 2}, "rise_in_the_cell's_pressure_on_insertion_GPa": 2.33, "estimated_change_at_a_relaxed_volume_eV": {"solution_energy": -0.07, "barrier": -0.2}, "at_the_top": {"neighbours": {"B": {"count": 6, "shortest_Å": 2.1, "mean_Å": 2.34}, "Ta": {"count": 6, "shortest_Å": 2.62, "mean_Å": 3.01}}, "charge_e": -0.2, "volume_Å³": 15.4, "moment_μB": 0.0}, "moving_most_across_the_top": "the guest", "at_the_end": {"neighbours": {"B": {"count": 5, "shortest_Å": 2.08, "mean_Å": 2.27}, "Ta": {"count": 7, "shortest_Å": 2.61, "mean_Å": 2.99}}, "charge_e": -0.36, "volume_Å³": 14.9, "moment_μB": 0.0}, "jump_Å": 2.91, "neighbours_left_behind": 9, "other_atoms_that_moved_over_1_Å": ["B 2.8"], "band": [[0.0, 0.0], [0.2, 0.5], [0.4, 1.0], [0.6, 0.77], [0.6, 0.42], [0.4, 0.36], [0.5, 0.28], [0.9, 0.75], [1.6, 1.89], [2.2, 2.33], [2.9, 2.25]], "other_bands'_tops_eV": ["2.66 (unfinished)", "3.79 (unfinished)", "6.76 (unfinished)"], "moved_with_spin": false, "rise_in_the_cell's_pressure_from_start_to_top_GPa": 2.09}}, {"cell": 2, "doubts": ["Some of these results are doubtful; see the notes after them."], "barrier_eV": {"PBEsol": 1.53, "RPBE": 1.43}, "end_over_start_eV": {"PBEsol": 0.91, "RPBE": 0.95}, "log10_of_the_hop's_rate_per_s": {"100 °C": {"r²SCAN": -8.5, "PBEsol": -7.8, "RPBE": -6.4, "spread": 2.1}, "400 °C": {"r²SCAN": 1.3, "PBEsol": 1.7, "RPBE": 2.4, "spread": 1.1}}, "host_settled_in_another_run_by_eV": {"r²SCAN": 0.55}, "in_r²SCAN": {"start's_distance_from_the_void_Å": 0.3, "at_the_start": {"neighbours": {"B": {"count": 6, "shortest_Å": 2.15, "mean_Å": 2.24}, "Ta": {"count": 6, "shortest_Å": 2.68, "mean_Å": 2.89}}, "charge_e": -0.38, "volume_Å³": 14.3, "moment_μB": 0.0}, "host_atoms_displaced_over_1_Å_at_the_start": {"B": 4}, "rise_in_the_cell's_pressure_on_insertion_GPa": 3.36, "estimated_change_at_a_relaxed_volume_eV": {"solution_energy": -0.23, "barrier": -0.04}, "at_the_top": {"neighbours": {"B": {"count": 5, "shortest_Å": 2.12, "mean_Å": 2.3}, "Ta": {"count": 5, "shortest_Å": 2.64, "mean_Å": 2.76}}, "charge_e": -0.4, "volume_Å³": 15.0, "moment_μB": 0.0}, "moving_most_across_the_top": "B, 2.8 Å from the guest", "at_the_end": {"neighbours": {"B": {"count": 4, "shortest_Å": 2.25, "mean_Å": 2.39}, "Ta": {"count": 6, "shortest_Å": 2.55, "mean_Å": 2.67}}, "charge_e": -0.49, "volume_Å³": 15.2, "moment_μB": 0.0}, "jump_Å": 2.51, "neighbours_left_behind": 7, "other_atoms_that_moved_over_1_Å": ["B 2.0", "B 1.7", "B 1.4"], "band": [[0.0, 0.0], [0.1, 0.19], [0.2, 0.86], [0.2], [0.3, 1.43], [0.3, 1.11], [0.4, 1.01], [1.0, 1.52], [1.7, 1.62], [2.2, 1.27], [2.5, 1.05]], "band's_warnings": ["neb_end_point"], "other_bands'_tops_eV": ["1.89", "2.01 (unfinished)", "3.59 (unfinished)", "6.11 (unfinished)", "6.36 (unfinished)"], "moved_with_spin": false, "rise_in_the_cell's_pressure_from_start_to_top_GPa": 0.36}, "notes_on_the_results": {"doubts": ["The motion across the top is chiefly that of other atoms, so the barrier of the hopping atom's own step may differ."]}}, {"cell": 2, "took_the_site_of_a_host_atom": "B", "barrier_eV": {"PBEsol": 2.29, "RPBE": 2.16}, "end_over_start_eV": {"PBEsol": 2.04, "RPBE": 1.89}, "log10_of_the_hop's_rate_per_s": {"100 °C": {"r²SCAN": -17.7, "PBEsol": -18.0, "RPBE": -16.3, "spread": 1.7}, "400 °C": {"r²SCAN": -3.8, "PBEsol": -4.0, "RPBE": -3.0, "spread": 1.0}}, "in_r²SCAN": {"start's_distance_from_the_void_Å": 1.6, "at_the_start": {"neighbours": {"B": {"count": 3, "shortest_Å": 2.19, "mean_Å": 2.33}, "Ta": {"count": 7, "shortest_Å": 2.69, "mean_Å": 2.84}}, "charge_e": -0.3, "volume_Å³": 15.4, "moment_μB": 0.0}, "host_atoms_displaced_over_1_Å_at_the_start": {"B": 2}, "rise_in_the_cell's_pressure_on_insertion_GPa": 3.76, "estimated_change_at_a_relaxed_volume_eV": {"solution_energy": -0.22, "barrier": -0.14}, "at_the_top": {"neighbours": {"B": {"count": 4, "shortest_Å": 2.1, "mean_Å": 2.41}, "Ta": {"count": 5, "shortest_Å": 2.53, "mean_Å": 2.74}}, "charge_e": -0.33, "volume_Å³": 16.3, "moment_μB": 0.0}, "moving_most_across_the_top": "the guest", "at_the_end": {"neighbours": {"B": {"count": 4, "shortest_Å": 2.11, "mean_Å": 2.21}, "Ta": {"count": 7, "shortest_Å": 2.56, "mean_Å": 2.95}}, "charge_e": -0.47, "volume_Å³": 16.4, "moment_μB": 0.0}, "jump_Å": 2.37, "neighbours_left_behind": 5, "other_atoms_that_moved_over_1_Å": ["B 1.5", "B 1.2"], "band": [[0.0, 0.0], [0.0, 0.16], [0.1, 0.36], [0.1, 0.5], [0.2, 1.19], [0.4, 1.52], [1.0, 2.16], [1.6, 2.47], [2.1, 2.18], [2.4, 1.99]], "other_bands'_tops_eV": ["2.85 (unfinished)", "4.44 (unfinished)", "6.01 (unfinished)"], "moved_with_spin": false, "rise_in_the_cell's_pressure_from_start_to_top_GPa": 1.04}}, {"cell": 3, "took_the_site_of_a_host_atom": "Ta", "solution_energy_eV": {"r²SCAN": 1.73, "PBEsol": 1.46, "RPBE": 1.68}, "barrier_eV": {"PBEsol": 3.23, "RPBE": 3.11}, "top_over_the_element_eV": {"PBEsol": 4.69, "RPBE": 4.79}, "end_over_start_eV": {"PBEsol": 2.86, "RPBE": 2.75}, "log10_of_the_hop's_rate_per_s": {"100 °C": {"r²SCAN": -32.1, "PBEsol": -30.7, "RPBE": -29.1, "spread": 3.0}, "400 °C": {"r²SCAN": -11.8, "PBEsol": -11.0, "RPBE": -10.1, "spread": 1.7}}, "in_r²SCAN": {"start's_distance_from_the_void_Å": 2.0, "at_the_start": {"neighbours": {"B": {"count": 5, "shortest_Å": 2.21, "mean_Å": 2.34}, "Ta": {"count": 6, "shortest_Å": 2.83, "mean_Å": 3.09}}, "charge_e": -0.04, "volume_Å³": 16.4, "moment_μB": 0.0}, "host_atoms_displaced_over_1_Å_at_the_start": {"B": 1, "Ta": 1}, "rise_in_the_cell's_pressure_on_insertion_GPa": 3.13, "estimated_change_at_a_relaxed_volume_eV": {"solution_energy": -0.14, "barrier": -0.2}, "at_the_top": {"neighbours": {"B": {"count": 6, "shortest_Å": 2.19, "mean_Å": 2.44}, "Ta": {"count": 5, "shortest_Å": 2.6, "mean_Å": 2.83}}, "charge_e": -0.22, "volume_Å³": 16.5, "moment_μB": 0.0}, "moving_most_across_the_top": "B, 2.4 Å from the guest", "at_the_end": {"neighbours": {"B": {"count": 5, "shortest_Å": 2.16, "mean_Å": 2.39}, "Ta": {"count": 6, "shortest_Å": 2.64, "mean_Å": 2.9}}, "charge_e": -0.32, "volume_Å³": 16.4, "moment_μB": 0.0}, "jump_Å": 2.6, "neighbours_left_behind": 7, "other_atoms_that_moved_over_1_Å": ["B 1.9", "B 1.7"], "band": [[0.0, 0.0], [0.0, 0.75], [0.0, 1.24], [0.0, 1.08], [0.4, 1.35], [1.2, 2.28], [2.67], [2.1, 3.05], [2.4, 3.33], [2.6, 3.27], [2.6, 3.01]], "other_bands'_tops_eV": ["4.76", "3.26 (unfinished)", "3.73 (unfinished)"], "moved_with_spin": false, "rise_in_the_cell's_pressure_from_start_to_top_GPa": 1.69}}, {"cell": 3, "barrier_eV": {"r²SCAN": 1.82, "PBEsol": 1.73, "RPBE": 1.7}, "end_over_start_eV": {"r²SCAN": 0.52, "PBEsol": 0.47, "RPBE": 0.5}, "log10_of_the_hop's_rate_per_s": {"100 °C": {"r²SCAN": -11.7, "PBEsol": -10.4, "RPBE": -10.1, "spread": 1.6}, "400 °C": {"r²SCAN": -0.5, "PBEsol": 0.2, "RPBE": 0.4, "spread": 0.9}}, "in_r²SCAN": {"start's_distance_from_the_void_Å": 0.9, "at_the_start": {"neighbours": {"B": {"count": 7, "shortest_Å": 2.14, "mean_Å": 2.41}, "Ta": {"count": 6, "shortest_Å": 2.68, "mean_Å": 2.88}}, "charge_e": -0.22, "volume_Å³": 14.1, "moment_μB": 0.0}, "host_atoms_displaced_over_1_Å_at_the_start": {"B": 1}, "rise_in_the_cell's_pressure_on_insertion_GPa": 2.66, "estimated_change_at_a_relaxed_volume_eV": {"solution_energy": -0.1, "barrier": -0.03}, "at_the_top": {"neighbours": {"B": {"count": 6, "shortest_Å": 2.17, "mean_Å": 2.34}, "Ta": {"count": 6, "shortest_Å": 2.54, "mean_Å": 2.92}}, "charge_e": -0.1, "volume_Å³": 13.8, "moment_μB": 0.0, "atoms_near": "B -1.39 -1.24 -1.12; B 1.83 0.23 1.18; B -2.13 0.24 -0.47; B -1.27 1.87 -0.20; Ta 0.72 -1.88 1.55; B 1.41 0.58 -2.09; Ta 1.67 2.02 -0.32; B 0.03 0.33 2.62; Ta -1.01 0.90 -2.38; B 1.05 1.61 1.97; B 0.95 -0.94 -2.60; Ta 2.76 -0.80 -0.74; B -1.47 -0.53 2.68; Ta -2.54 -1.79 0.87; B 1.62 -2.94 -0.31; Ta -2.74 1.30 1.62; B 2.92 -1.03 1.60"}, "moving_most_across_the_top": "the guest", "at_the_end": {"neighbours": {"B": {"count": 4, "shortest_Å": 2.03, "mean_Å": 2.31}, "Ta": {"count": 6, "shortest_Å": 2.57, "mean_Å": 2.83}}, "charge_e": -0.28, "volume_Å³": 14.7, "moment_μB": 0.0}, "jump_Å": 2.6, "neighbours_left_behind": 9, "other_atoms_that_moved_over_1_Å": ["B 2.3", "B 1.5", "B 1.1"], "band": [[0.0, 0.0], [0.2, 0.94], [0.1, 1.04], [0.1, 0.99], [0.2, 1.08], [0.5, 1.63], [1.0, 1.76], [1.6, 1.59], [2.1, 1.31], [2.4, 0.72], [2.6, 0.44]], "other_bands'_tops_eV": ["4.21 (unfinished)", "6.10 (unfinished)"], "moved_with_spin": false, "rise_in_the_cell's_pressure_from_start_to_top_GPa": 0.3}}], "run_times": ["a search for paths on the learned potential PET-MAD-S 1.6 (121 atoms): 4,104 s on 16 vCPUs (AMD EPYC).", "r²SCAN relaxations and elastic bands in our DFT code, for a guest in a void, 15 runs (121 atoms): 41 to 120 s each on one H100.", "searches for saddles and their ends with a learned potential, and not DFT, 7 runs (121 atoms): 8 to 112 s each on one shared H100.", "searches for lower electronic states, and single points in r²SCAN, PBEsol and RPBE, in our DFT code, 6 runs (121 atoms): 75 to 101 s each on one H100.", "a search for paths on the learned potential PET-MAD-S 1.6, 2 runs (121 atoms): 908 to 1,559 s each on 4 vCPUs (AMD EPYC, Intel Xeon).", "r²SCAN relaxation of an element's crystal in our DFT code (1 atoms): 8 s on 8 vCPUs (AMD EPYC).", "PBEsol relaxation of an element's crystal in our DFT code (1 atoms): 6 s on 8 vCPUs (AMD EPYC).", "RPBE relaxation of an element's crystal in our DFT code (1 atoms): 7 s on 8 vCPUs (AMD EPYC).", "searches for lower electronic states, and single points in r²SCAN, PBEsol and RPBE, in our DFT code, 3 runs (120 atoms): 27 to 29 s each on one H200."]}